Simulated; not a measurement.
{"material": "amorphous Si₄₃Ca₃₉Al₁₈ oxide", "family": "silicate glasses and oxynitrides", "design": {"base": "Si", "second": "Al", "second_percent": 18, "third": "Ca", "third_percent": 39, "fourth": null, "fourth_percent": 0, "nitrogen": 0}, "nominal_atomic_percent": {"Al": 7.14, "Ca": 15.48, "O": 60.32, "Si": 17.06}, "method": "One cell of this glass, which learned potentials quenched from the melt and DFT then relaxed. One cell's values scatter about the glass's. Springs kept the hot anions from pairing. So fast a quench leaves more disorder than a real glass has, and the composition may really crystallise or unmix. VASP then calculated the cells in r²SCAN+rVV10 at one k-point, without spin. A cell counts as relaxed if no force is over 0.15 eV/Å. A learned potential proposes how the ions follow a strain or a field, and directions in which it slides are pinned. That can leave one cell's modulus a fifth too high. The moduli are Voigt's averages, an upper bound. Neighbours are counted within 1.32 times the cation's usual distance to its three nearest anions, and their means are over the cations. The mean bond length averages each kind of bond's median. The formation energy is from the elements' crystals and molecules, whose runs had their own cutoff and k-meshes, with no correction. The electrons' responses are plain r²SCAN's. The spectrum is of independent electrons on a finer mesh, with the empty bands raised by HSE06's shift. Tauc's line is fitted where α is 30,000 to 200,000 per cm, and no gap is given where it ends well below the cells' lowest transitions. The index is at 633 nm, from ε∞ in a finite field, with that spectrum's dispersion.", "check_against_measurements": {"summary": "Against measurements on dense films and bulk glasses of oxides and oxynitrides, this method's mean error, and its root-mean-square error in a change, were: density 1% low and 5% (45 cases); Young's modulus 18% low and 21% (29 cases); index 1% high and 3% (34 cases); dielectric constant κ 3% low and 37% (76 cases); Tauc gap 13% low and 23% (31 cases, and 1 with no value). Over amorphous materials of all sorts, they were 1% high and 2% for 50 bond lengths, and 1% high and 13% for 53 coordination numbers. No formation energy or thermal conductivity was compared.", "properties": {"density": {"bar": "met", "least_change_taken_as_resolved": "12%"}, "Young's modulus": {"bar": "missed, with an error in a change of 21% (23% among films), against a bar of 11% and 64% for predicting no change", "least_change_taken_as_resolved": "26%"}, "refractive index": {"bar": "missed, with an error in a change of 4.1% among films, against a bar of 3.5% and 19% for predicting no change", "least_change_taken_as_resolved": "7%"}, "dielectric constant κ": {"bar": "missed, with an error in a change of 37% (45% among films), against a bar of 15% and 90% for predicting no change", "least_change_taken_as_resolved": "45%"}, "Tauc gap": {"bar": "missed, with an error in a change of 23%, against a bar of 9% and 39% for predicting no change", "least_change_taken_as_resolved": "26%"}, "mean bond length": {"bar": "missed, with an error in a change of 2.7% among films, against a bar of 2% and 22% for predicting no change", "least_change_taken_as_resolved": "4%"}, "mean coordination number": {"bar": "missed, with an error in a change of 13% (15% among films), against a bar of 10% and 69% for predicting no change", "least_change_taken_as_resolved": "17%"}}}, "atoms_in_the_cell": {"Al": 6, "Ca": 16, "O": 59, "Si": 17}, "density_g_per_cm3": 2.668, "youngs_modulus_gpa": 68.22, "mean_coordination": 4.769, "mean_bond_length_angstrom": 2.027, "formation_energy_ev_per_atom": -3.209, "static_dielectric_constant": 7.456, "refractive_index": 1.601, "tauc_gap_ev": 6.338, "bulk_modulus_gpa": 61.79, "shear_modulus_gpa": 25.919, "electronic_dielectric_constant": 2.525, "hse06_gap_between_levels_at_gamma_ev": 5.468, "failures": [], "structure_from_the_learned_potential": {"cubic_cell_side_angstrom": 11.173, "positions_angstrom": {"Al": [[1.385, 8.61, 3.634], [2.667, 0.176, 9.374], [0.763, 5.012, 10.989], [2.968, 4.808, 8.76], [5.526, 6.1, 10.114], [6.878, 4.893, 7.627]], "Ca": [[1.663, 5.496, 4.072], [4.484, 3.008, 11.038], [4.312, 8.345, 4.201], [7.73, 10.253, 8.81], [2.357, 7.66, 9.165], [1.362, 10.747, 6.058], [5.781, 0.628, 4.977], [7.373, 8.917, 1.352], [8.905, 1.865, 5.728], [10.23, 0.742, 10.905], [10.472, 7.167, 1.902], [7.959, 5.757, 4.16], [2.181, 9.919, 0.795], [8.242, 4.959, 0.088], [4.538, 3.786, 4.603], [11.0, 11.171, 2.972]], "O": [[5.056, 7.553, 6.528], [9.014, 10.874, 1.739], [0.038, 1.654, 5.388], [9.238, 7.249, 8.682], [6.908, 5.688, 9.151], [4.274, 4.899, 9.923], [5.475, 9.678, 8.11], [2.887, 2.456, 1.642], [5.142, 1.929, 8.642], [1.62, 5.508, 9.591], [9.741, 7.717, 6.172], [1.891, 1.264, 3.734], [5.394, 4.943, 6.657], [7.18, 1.382, 1.208], [7.399, 3.216, 7.687], [2.945, 3.26, 8.037], [2.692, 7.776, 0.247], [9.891, 10.428, 9.051], [0.232, 3.53, 3.471], [0.246, 7.299, 4.205], [1.316, 5.781, 1.362], [3.708, 6.022, 4.956], [1.023, 9.307, 7.777], [9.418, 4.938, 2.27], [4.591, 2.101, 6.145], [9.082, 2.67, 10.935], [7.975, 5.899, 6.634], [10.378, 5.856, 10.716], [3.151, 6.113, 7.576], [6.585, 3.439, 10.952], [0.071, 8.296, 9.967], [8.972, 7.843, 3.597], [8.981, 7.844, 0.162], [3.669, 10.001, 9.919], [1.087, 10.737, 9.909], [2.751, 1.517, 10.5], [7.479, 8.474, 7.209], [0.882, 3.291, 0.022], [2.553, 7.455, 2.896], [2.208, 3.548, 5.018], [3.977, 5.773, 1.644], [7.747, 0.861, 3.893], [6.291, 6.186, 0.557], [7.356, 1.239, 9.643], [8.95, 3.738, 4.532], [5.771, 7.712, 2.565], [3.494, 10.979, 2.175], [7.221, 0.736, 7.108], [6.093, 5.114, 3.095], [5.799, 9.668, 5.416], [4.594, 1.855, 3.478], [9.49, 2.131, 2.476], [0.818, 0.855, 1.075], [4.774, 7.63, 9.601], [10.716, 9.738, 4.746], [6.352, 9.577, 10.569], [2.426, 9.417, 4.73], [2.932, 0.679, 7.726], [0.574, 9.187, 2.195]], "Si": [[1.103, 2.518, 4.515], [9.776, 3.616, 3.147], [1.744, 2.04, 0.528], [10.118, 8.242, 4.683], [5.937, 8.873, 6.767], [8.604, 7.27, 7.199], [9.925, 7.327, 10.144], [8.266, 0.998, 2.382], [5.079, 9.212, 9.674], [3.3, 1.256, 2.78], [3.857, 2.048, 7.545], [4.288, 6.119, 6.443], [2.665, 6.74, 1.433], [5.548, 6.195, 2.029], [7.564, 2.198, 11.0], [6.729, 1.831, 8.193], [0.148, 9.7, 9.043]]}}, "structure_relaxed_by_dft": {"cubic_cell_side_angstrom": 11.146, "positions_angstrom": {"Al": [[1.38, 8.593, 3.626], [2.665, 0.185, 9.355], [0.746, 4.999, 10.961], [2.951, 4.794, 8.732], [5.515, 6.081, 10.074], [6.874, 4.875, 7.598]], "Ca": [[1.673, 5.477, 4.037], [4.458, 3.047, 11.085], [4.3, 8.325, 4.184], [7.712, 10.224, 8.792], [2.355, 7.646, 9.12], [1.367, 10.728, 6.039], [5.793, 0.632, 4.974], [7.352, 8.918, 1.361], [8.891, 1.862, 5.739], [10.203, 0.761, 10.867], [10.435, 7.136, 1.912], [7.929, 5.737, 4.154], [2.157, 9.876, 0.787], [8.218, 4.95, 0.077], [4.541, 3.772, 4.574], [10.957, 11.137, 2.968]], "O": [[5.052, 7.536, 6.502], [8.986, 10.845, 1.72], [0.04, 1.653, 5.385], [9.195, 7.247, 8.683], [6.904, 5.665, 9.125], [4.257, 4.884, 9.892], [5.458, 9.667, 8.08], [2.862, 2.451, 1.67], [5.124, 1.92, 8.628], [1.608, 5.497, 9.566], [9.756, 7.706, 6.191], [1.891, 1.237, 3.744], [5.39, 4.927, 6.63], [7.143, 1.392, 1.22], [7.386, 3.199, 7.657], [2.925, 3.258, 7.992], [2.689, 7.747, 0.225], [9.867, 10.415, 9.015], [0.239, 3.515, 3.455], [0.25, 7.277, 4.192], [1.303, 5.763, 1.359], [3.709, 6.009, 4.923], [1.038, 9.289, 7.759], [9.397, 4.934, 2.262], [4.602, 2.107, 6.13], [9.048, 2.682, 10.92], [7.967, 5.887, 6.612], [10.344, 5.851, 10.696], [3.149, 6.098, 7.551], [6.547, 3.439, 10.92], [0.071, 8.291, 9.953], [8.94, 7.814, 3.618], [8.956, 7.84, 0.189], [3.648, 9.968, 9.892], [1.081, 10.73, 9.892], [2.756, 1.523, 10.489], [7.468, 8.464, 7.175], [0.866, 3.281, 0.032], [2.551, 7.45, 2.872], [2.222, 3.538, 4.996], [3.957, 5.732, 1.642], [7.748, 0.858, 3.895], [6.269, 6.16, 0.546], [7.34, 1.232, 9.624], [8.925, 3.723, 4.521], [5.747, 7.678, 2.558], [3.474, 10.933, 2.161], [7.197, 0.713, 7.092], [6.082, 5.072, 3.074], [5.79, 9.644, 5.373], [4.597, 1.831, 3.467], [9.471, 2.126, 2.458], [0.808, 0.842, 1.084], [4.77, 7.607, 9.564], [10.703, 9.714, 4.739], [6.337, 9.564, 10.545], [2.425, 9.391, 4.723], [2.923, 0.677, 7.703], [0.557, 9.159, 2.188]], "Si": [[1.107, 2.508, 4.505], [9.756, 3.608, 3.135], [1.732, 2.033, 0.539], [10.099, 8.218, 4.691], [5.925, 8.863, 6.737], [8.589, 7.259, 7.188], [9.895, 7.326, 10.136], [8.243, 0.997, 2.376], [5.064, 9.192, 9.645], [3.292, 1.233, 2.784], [3.851, 2.046, 7.524], [4.285, 6.104, 6.416], [2.656, 6.717, 1.419], [5.532, 6.161, 2.018], [7.528, 2.198, 10.976], [6.708, 1.817, 8.172], [0.152, 9.689, 9.019]]}}, "run_times": ["melt and quench on the learned potential PET-MAD-S 1.6 (with VASP's single points, to correct its pressure), 6 runs (96 to 103 atoms): 4,300 to 9,595 s each on 4 vCPUs (AMD EPYC, Intel Xeon).", "r²SCAN+rVV10 relaxation in VASP, 6 runs (96 to 103 atoms): 261 to 1,054 s each on 16 vCPUs (AMD EPYC, Intel Xeon).", "r²SCAN response to a field in VASP, 4 runs (96 to 103 atoms): 1,079 to 2,800 s each on 16 vCPUs (AMD EPYC, Intel Xeon).", "r²SCAN+rVV10 force constants in VASP, 4 runs (96 to 103 atoms): 420 to 845 s each on 16 vCPUs (AMD EPYC, Intel Xeon).", "r²SCAN+rVV10 elastic constants in VASP, 6 runs (96 to 103 atoms): 762 to 1,144 s each on 16 vCPUs (AMD EPYC, Intel Xeon).", "HSE06 levels in VASP, 4 runs (96 to 103 atoms): 206 to 269 s each on 16 vCPUs (AMD EPYC, Intel Xeon).", "r²SCAN optical spectrum in VASP, 4 runs (96 to 103 atoms): 555 to 1,009 s each on 16 vCPUs (AMD EPYC, Intel Xeon)."]}